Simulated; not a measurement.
{"formula": "Na2TcI8", "space_group": "C2/m", "property": "relaxed structure and formation energy", "method": {"name": "r²SCAN+rVV10", "program": "our DFT code", "known_error": "On layered crystals in our tests, it missed measured formation enthalpies by 0.08 eV per atom and volumes by 1.9% on average. Its competing phases and elements may have used any of our builds. Put on one zero, their energies agreed within 0.13 meV per atom in nine of ten, but about one magnetic run in fifty ended in another state."}, "notes": ["A learned potential took the relaxation's first steps, and DFT finished it. No distortion of lower symmetry was looked for, except any that an order of spins or orbitals brings, so the crystal may be unstable against one.", "The values with spin–orbit coupling rest on a further run, with no atom moved and the spins started along c. All the others leave it out. In our tests on six compounds, our DFT code and VASP differed by 0.01 eV per atom on average in the coupling's effect on the formation energy.", "The hull is built from a list of measured and predicted phases of these elements, in the same method. Most of those were relaxed by a learned potential and then loosely by DFT, which in a few left the potential's cell as it was.", "In our tests the cohesive energies of 22 transition metals missed by 0.4 eV per atom on average, and a compound carries its elements' errors in proportion.", "The density takes Tc's mass number as 98.", "A label such as I1 counts that element's sites, in the structure's order.", "The formation energy is relative to bcc Na, hcp Tc and solid I₂.", "Our list of phases has no other structure of this formula, so none was compared.", "Technetium has no stable isotope, so this crystal is radioactive.", "Its gap is called direct or indirect in the zone of the magnetic cell, which is twice as large as the crystal's primitive cell and folds its bands.", "Without a U, the gap in r²SCAN+rVV10 of a compound with moments on an open d shell can be several times too narrow.", "r²SCAN+rVV10 can choose the wrong magnetic order, or give one to a crystal that really has none."], "values": {"formation_energy_eV_per_atom": -0.551, "energy_above_hull_meV_per_atom": 82, "cohesive_energy_eV_per_atom": 2.42, "band_gap_eV": 0.93, "gap_is_direct": false, "least_direct_gap_eV": 0.99, "density_g_per_cm3": 4.12, "volume_Å3_per_atom": 42.46, "magnetic_order": "antiferromagnetic", "kind_of_order_is_decided_in_this_method": true, "net_moment_μB_per_formula_unit": 0.0, "formation_energy_with_spin_orbit_eV_per_atom": -0.541, "band_gap_with_spin_orbit_eV": 0.89, "dimensions_of_bonding": 2, "is_polar": false, "nearest_neighbours_Å": {"Tc–I": 2.74, "I–I": 2.8, "Na–I": 3.13}, "neighbours": {"Na": "6 I at 3.13 to 3.30 Å [distorted NaI₆ trigonal prism]", "Tc": "6 I (4 at 2.74 and 2 at 2.76 Å) [TcI₆ octahedron]", "I1": "1 Tc at 2.76 Å, 1 Na at 3.22 Å and 1 I at 3.31 Å", "I2": "2 I at 2.80 and 3.31 Å and 1 Na at 3.13 Å", "I3": "1 Tc at 2.74 Å and 2 Na at 3.27 and 3.30 Å"}, "shortest_distances_of_other_pairs_Å": {"Na–Na": 3.5, "Na–Tc": 3.98}, "lowest_mixture_of_other_formulas": [{"formula": "TcI4", "space_group": "Pbca", "share_of_atoms": 0.455, "formation_energy_eV_per_atom": -0.215, "structure_is_by_analogy": true}, {"formula": "NaI", "space_group": "Fm-3m", "share_of_atoms": 0.364, "formation_energy_eV_per_atom": -1.472, "structure_is_from": "the Materials Project"}, {"formula": "I2", "share_of_atoms": 0.182}], "energy_above_that_mixture_meV_per_atom": 82}, "structure": {"cell": {"a": 12.406, "b": 11.871, "c": 7.732, "beta": 124.87}, "sites": [["Na", "4i", 0.1699, 0, 0.6197], ["Tc", "2a", 0, 0, 0], ["I", "4i", 0.2662, 0, 0.3112], ["I", "4i", 0.4236, 0, 0.0806], ["I", "8j", 0.0342, 0.1632, 0.7854]], "relaxed_in": "r²SCAN+rVV10", "before_relaxation": {"source": "a calculated one from the Alexandria database", "space_group": "C2/m", "cell": {"a": 12.757, "b": 12.885, "c": 7.759, "beta": 123.01}, "sites": [["Na", "4i", 0.1714, 0, 0.6252], ["Tc", "2a", 0, 0, 0], ["I", "4i", 0.255, 0, 0.2898], ["I", "4i", 0.4218, 0, 0.0784], ["I", "8j", 0.0297, 0.151, 0.7805]]}}, "notes_on_the_results": {"notes": ["Through its 6 I, Na shares faces with 1 Na and 1 Tc, and an edge with 1 Tc. Through its 6 I, Tc shares faces with 2 Na, and edges with 2 Na.", "The strongest bonds, judged by their lengths, form layers, and the shortest contact between those is I–I at 4.09 Å."]}, "run_times": {"relaxation_and_ground_state": ["The learned potential PET-MAD, first guess at the structure, which DFT may not use (11 atoms): 9 s on 4 vCPUs (Intel Xeon).", "Our DFT code, r²SCAN+rVV10 single point, 6 runs (11 atoms): from 16 s (24 k-points, spin-polarised) to 35 s (32 k-points, spin-polarised, light settings) on 4 vCPUs (Intel Xeon), summing to 2.8 min.", "Our DFT code, r²SCAN+rVV10 single point, 12 runs (spin-polarised): from 6 s (22 atoms, 16 k-points, light settings) to 35 s (22 atoms, 24 k-points, light settings) on 16 vCPUs, summing to 3.1 min.", "Our DFT code, r²SCAN+rVV10 relaxation, 4 runs (spin-polarised): from 11 s (11 atoms, 96 k-points, 2 steps) to 60 s (22 atoms, 48 k-points, 2 steps) on 16 vCPUs, summing to 2.3 min.", "Our DFT code, r²SCAN+rVV10 single point with band energies, 4 runs (22 atoms, spin-polarised): from 27 s (18 k-points, bands at 12 k-points) to 3.5 min (48 k-points, bands at 67 k-points) on 16 vCPUs (Intel Xeon), summing to 7.7 min.", "Our DFT code, r²SCAN+rVV10+SOC single point with band energies (22 atoms, 18 k-points, bands at 12 k-points): 1.9 min on 16 vCPUs (Intel Xeon).", "Together these used 4.2 vCPU-hours."]}}